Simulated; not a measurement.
{"formula": "Sr2GaSbS5", "space_group": "Cmc2_1", "property": "second-order optical susceptibility", "method": {"name": "r²SCAN perturbation theory to third order, for the electrons at low frequency with the ions held", "program": "The DFT code, with our own scripts for the figures over directions", "known_error": "In our tests on 17 crystals with gaps over 1.5 eV in r²SCAN, a main entry was typically 15% from the one measured with infrared light and at worst 3 times it, in NaNO₂, and small entries were far rougher."}, "notes": ["The response has local fields but no excitons, and keeps r²SCAN's own gap, which is about 1.7 eV on its k-mesh, though a mesh can miss the band edges.", "d is half of χ⁽²⁾, in Voigt's notation with x, y and z along a, b and c. Symmetry, and Kleinman's at low frequency, gives the entries that aren't listed, and all change sign in the inverted crystal.", "A powder's d is Kurtz and Perry's root mean square over orientations, which ignores phase matching. The largest d is a size, without its sign.", "The values leave out spin–orbit coupling.", "The remaining notes are on the crystal's structure and ground state.", "The gap in r²SCAN is typically 20 to 30% too narrow, by our tests."], "caution": "Some of these results are doubtful; see the notes after them.", "values": {"powder_d_pm_per_V": 7.19, "largest_d_with_pump_and_harmonic_polarised_alike_pm_per_V": 9.9, "light_polarised_for_that_d": "at θ = 47° from z and φ = 90° from x", "d_pm_per_V": {"d32": 7.28, "d33": 6.1, "d31": 4.73}, "refractive_indices_for_light_polarised": {"along a": 2.702, "along b": 2.437, "along c": 2.418}, "miller_ratio_pm_per_V": 0.047}, "structure": {"cell": {"a": 3.949, "b": 17.59, "c": 12.548}, "sites": [["Sr", "4a", 0, 0.1132, 0], ["Sr", "4a", 0, 0.1268, 0.3528], ["Ga", "4a", 0, 0.452, 0.2653], ["Sb", "4a", 0, 0.202, 0.6461], ["S", "4a", 0, 0.0153, 0.6749], ["S", "4a", 0, 0.2858, 0.0006], ["S", "4a", 0, 0.3249, 0.3078], ["S", "4a", 0, 0.3405, 0.6745], ["S", "4a", 0, 0.4917, 0.9253]], "relaxed_in": "r²SCAN", "starting_structure": "a calculated one from the Alexandria database"}, "ground_state": {"method": "r²SCAN", "program": "dft", "energy_above_hull_meV_per_atom": 31, "magnetic_order": "none"}, "notes_on_the_results": {"notes": ["Miller's ratio is the powder's d over the cube of the mean linear susceptibility. The run bounds its own numerical error at 0.01 pm/V in an entry of d.", "A vibration at Γ is imaginary, at 42i cm⁻¹, so in r²SCAN the crystal would distort, unless zero-point motion or heat holds it. The values are for the structure as it stands."]}, "run_times": {"this_property": ["r²SCAN DFPT Raman tensors and χ⁽²⁾ with their ground state (18 atoms, 24 k-points, 162-point k-mesh for the density and further k-points of its own for the field's response): 8.4 min on 16 vCPUs (Intel Xeon)."]}}